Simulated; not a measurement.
{"formula": "Rb4AgPu3O12", "space_group": "I4/m", "property": "Bader charges", "method": {"name": "r²SCAN+U (U = 1 eV on Pu), with Bader's analysis of the density", "program": "our DFT code", "known_error": "In our tests on over 100 crystals, our DFT code's and VASP's mean charges of an element differed by 0.01 e in the median, and by about 0.3 e at most, in perchlorates, where our DFT code's match a calculation with all the electrons."}, "notes": ["Sites are numbered by element in the order of the structure's list, and are given only where an element's atoms differ by 0.05 e or more.", "A Bader charge is not an oxidation state: in a salt it's usually smaller, and in an alloy it also counts how the atoms share the space.", "Our own script averages the atoms' charges, and gives any maximum of the density on a bond between two like atoms of a non-metal or metalloid to those atoms.", "The values leave out spin–orbit coupling.", "The remaining notes are on the crystal's structure and ground state.", "With spin–orbit coupling a gap in r²SCAN+U is usually too narrow, so it needn't be nearer the real one than the gap without.", "r²SCAN+U can choose the wrong magnetic order, or give one to a crystal that really has none.", "With a U, an order of the f orbitals can distort a crystal far more than it really does."], "caution": "The crystal's structure or ground state is in some doubt; see the notes after the results.", "structure": {"cell": {"a": 8.654, "c": 8.621}, "sites": [["Rb", "8f", 0.25, 0.25, 0.25], ["Ag", "2a", 0, 0, 0], ["Pu", "2b", 0, 0, 0.5], ["Pu", "4c", 0, 0.5, 0], ["O", "4d", 0, 0.5, 0.25], ["O", "4e", 0, 0, 0.2817], ["O", "8h", 0.0027, 0.2863, 0], ["O", "8h", 0.2598, 0.4984, 0]], "relaxed_in": "r²SCAN+U (U = 1 eV on Pu)", "starting_structure": "a calculated one from the Alexandria database"}, "values": {"mean_charges_e": {"Rb": 0.86, "Ag": 0.79, "Pu": 2.7, "O": -1.03}, "charges_of_unlike_sites_e": {"Pu1": 2.75, "Pu2": 2.68, "O1": -1.13, "O2": -0.95, "O3": -0.95, "O4": -1.1}, "mean_basin_volumes_Å3": {"Rb": 22.8, "Ag": 18.4, "Pu": 13.6, "O": 14.4}}, "ground_state": {"method": "r²SCAN+U", "program": "our DFT code", "energy_above_hull_meV_per_atom": 3, "magnetic_order": "ferrimagnetic", "kind_of_order_is_decided_in_this_method": false}, "notes_on_the_results": {"notes": ["The remaining notes are on the crystal's structure and ground state.", "The crystal's structure is within 0.1 Å of space group I4/mmm.", "The crystal's relaxation began in space group Im-3m with 20 atoms in the primitive cell, and didn't keep that symmetry.", "The ground state's moments on plutonium are the spins alone, without the orbital moments that spin–orbit coupling brings. The real moments on plutonium, and their order, may be quite different, or they may vanish.", "The magnetic order is undecided, since the lowest states are too close to rank with confidence."]}, "run_times": {"this_property": ["Our DFT code, r²SCAN+U single point with Bader charges (20 atoms, 108 k-points, spin-polarised): 27 s on 16 vCPUs (Intel Xeon)."]}}